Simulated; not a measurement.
{"formula": "Ca4Pt2Au", "space_group": "R-3m", "property": "Mössbauer parameters", "of": {"nucleus": "197Au"}, "method": {"name": "r²SCAN", "program": "dft", "known_error": "Those of linear gold(I) were 11 to 38% too small, and those of square-planar gold(III) up to 1.9 mm/s off, most of all where the measured one is near zero."}, "notes": ["Spin–orbit coupling is left out, which can move the gradients at and beside Pt and Au. In our tests it moved some heavy elements' by next to nothing, and Bi's in Bi₂Se₃ by over half.", "The line was fitted to shifts from −1.47 to +2.45 mm/s, so one outside that range may be further off."], "values": {"sites": {"Au": {"isomer_shift_mm_per_s": null, "quadrupole_splitting_mm_per_s": -0.03}}}, "structure": {"cell": {"a": 4.956, "c": 24.249}, "sites": [["Ca", "6c", 0, 0, 0.1267], ["Ca", "6c", 0, 0, 0.3774], ["Pt", "6c", 0, 0, 0.2506], ["Au", "3a", 0, 0, 0]], "relaxed_in": "r²SCAN", "starting_structure": "a calculated one from the Alexandria database"}, "ground_state": {"method": "r²SCAN", "program": "dft", "energy_above_hull_meV_per_atom": 40, "magnetic_order": "none"}, "notes_on_the_results": {"notes": ["The parameters are for atoms at rest. Velocities are for the γ ray of 77.3 keV. The splitting has the sign of eQVzz, for the ground level's tabulated quadrupole moment Q of +547 mb (Stone, IAEA, INDC(NDS)-0833, 2021).", "At Au the isomer shift comes out as +6.38 mm/s.", "At Au, a coarser mesh of k-points changes the quadrupole splitting by 0.02 mm/s.", "So its gradient, in 10²¹ V/m², isn't given as a value: Vzz = −0.30 along c (towards a neighbouring Ca) and η = 0.", "By Löwdin's projections in the DFT code, Au's d orbitals hold 9.69 electrons, and dxy + dx²−y² − (dxz + dyz)/2 − dz² is 0.00, with z along the axis of Vzz. These counts move charge from anions to cations, so they compare only between sites with like neighbours, and to about 0.03 electron. A positive imbalance makes Vzz more positive, but uneven p orbitals, which aren't counted, often outweigh it.", "The isomer shift is against a source in Pt, from the density at the nucleus by a straight line that is fitted to the measured shifts of 12 sites. It misses those by nearly a fifth of their range, so the shift isn't given as a value."]}, "run_times": {"this_property": ["r²SCAN single point with electric field gradients (7 atoms, 2,704 k-points): 1.7 min on 4 vCPUs (Intel Xeon).", "r²SCAN single point with electric field gradients on a coarser k-mesh as a check (7 atoms, 1,323 k-points): 32 s on 4 vCPUs (Intel Xeon).", "r²SCAN single point (7 atoms, 500 k-points): 15 s on 4 vCPUs (AMD EPYC).", "Together these used 10 vCPU-minutes."]}}